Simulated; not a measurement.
{"formula": "Mn3In2O8", "space_group": "P-1", "property": "electric field gradients and quadrupole couplings", "method": {"name": "r²SCAN+U (U = 1.7 eV on Mn)", "program": "dft", "known_error": "In our tests on 74 crystals, none a known magnet or with a U, 83 quadrupole couplings lay typically 10% from the measured ones, but small ones can be far off, and in four salts with nearly degenerate d orbitals Fe's Mössbauer splittings were mostly 1.6 to 3 times too large."}, "notes": ["The gradients are for atoms at rest. Vzz is the tensor's principal value of largest size. A coupling is the size of eQVzz/h, for the isotope's tabulated quadrupole moment Q (Stone, IAEA, INDC(NDS)-0833, 2021). A site's number counts its element's sites in the structure's order.", "Spin–orbit coupling is left out, which can move the gradients at and beside In. In our tests it moved some heavy elements' by next to nothing, and Bi's in Bi₂Se₃ by over half.", "The gradients are those of the magnetic state, whose order, uneven filling of the orbitals or slight distortion can give a site a gradient or an asymmetry that the structure's symmetry forbids. Where it makes a site's atoms differ, the largest is given. An NQR line leaves out the hyperfine field of that order, which would split it.", "The remaining notes are on the crystal's structure and ground state.", "r²SCAN+U can choose the wrong magnetic order, or give one to a crystal that really has none.", "With a U, an order of the d orbitals can distort a crystal far more than it really does."], "caution": "Some of these results are doubtful; see the notes after them.", "values": {"sites": {"Mn1": {"Vzz_1e21_V_per_m2": -4.93, "asymmetry": 0.52, "isotope": "55Mn", "quadrupole_coupling_size_MHz": 39.4, "highest_NQR_line_MHz": 11.3}, "Mn2": {"Vzz_1e21_V_per_m2": 2.22, "asymmetry": 0.64, "isotope": "55Mn", "quadrupole_coupling_size_MHz": 17.7, "highest_NQR_line_MHz": 4.97}, "In": {"Vzz_1e21_V_per_m2": -7.17, "asymmetry": 0.35, "Vzz_axis": "at 26° to its shortest bond (to O)", "isotope": "115In", "quadrupole_coupling_size_MHz": 134, "highest_NQR_line_MHz": 22.1}, "O1": {"Vzz_1e21_V_per_m2": -2.47, "asymmetry": 0.99, "isotope": "17O", "quadrupole_coupling_size_MHz": 1.53, "highest_NQR_line_MHz": 0.405}, "O2": {"Vzz_1e21_V_per_m2": 4.33, "asymmetry": 0.66, "isotope": "17O", "quadrupole_coupling_size_MHz": 2.68, "highest_NQR_line_MHz": 0.751}, "O3": {"Vzz_1e21_V_per_m2": -4.05, "asymmetry": 0.12, "isotope": "17O", "quadrupole_coupling_size_MHz": 2.51, "highest_NQR_line_MHz": 0.75}, "O4": {"Vzz_1e21_V_per_m2": -9.61, "asymmetry": 0.1, "isotope": "17O", "quadrupole_coupling_size_MHz": 5.95, "highest_NQR_line_MHz": 1.78}}}, "structure": {"cell": {"a": 4.944, "b": 5.998, "c": 6.004, "alpha": 117.53, "beta": 91.83, "gamma": 106.84}, "sites": [["Mn", "1a", 0, 0, 0], ["Mn", "2i", 0.4992, 0.996, 0.7397], ["In", "2i", 0.1569, 0.4433, 0.7237], ["O", "2i", 0.1081, 0.7658, 0.1042], ["O", "2i", 0.1199, 0.7589, 0.6443], ["O", "2i", 0.4059, 0.203, 0.0974], ["O", "2i", 0.413, 0.2024, 0.6011]], "relaxed_in": "r²SCAN+U (U = 1.7 eV on Mn)", "starting_structure": "a calculated one from the Alexandria database"}, "ground_state": {"method": "r²SCAN+U", "program": "dft", "energy_above_hull_meV_per_atom": 59, "magnetic_order": "ferrimagnetic", "kind_of_order_is_decided_in_this_method": false}, "notes_on_the_results": {"notes": ["By Löwdin's projections, In's p orbital along the axis of Vzz holds 0.41 electrons, and the two across it 0.38 each on average. These counts move charge from anions to cations, so they compare only between sites with like neighbours, and to about 0.03 electron. In our tests an imbalance of under 0.2 electron followed the gradient poorly.", "At Mn1, Mn2, O1, O2, O3 and O4, a coarser mesh of k-points may change the gradient by up to a quarter, or by 0.04 × 10²¹ V/m² where it is small.", "Where the asymmetry is near 1, Vzz's sign and axis say little.", "The remaining notes are on the crystal's structure and ground state.", "Started from a learned potential's guess instead, DFT relaxes the crystal into another form, with space group C2/m and 12.04 Å³ per atom, which is 18 meV per atom lower, and which the energy above the hull doesn't count.", "The magnetic order is undecided, since the lowest states are too close to rank with confidence.", "The electrons with a U may settle in several states, and this is the lowest that a search found in this cell.", "The crystal comes out as a metal with its U, which suits insulators: a U favours moments, and an order of charges or orbitals that would open a gap can be missed.", "Another order lies too close to the ground state for the kind of order to be decided.", "r²SCAN+U can leave a compound of trivalent Mn without a gap, and in another magnetic order, where the real one is an insulating antiferromagnet.", "The search for its ground state included starts in which octahedra of Mn had been given a Jahn–Teller distortion. Other distortions weren't searched for, so the crystal may be unstable against one.", "Its competing phases had fewer starts in their searches, so one with Mn may have a lower state too, which would raise the energy above the hull."]}, "run_times": {"this_property": ["r²SCAN+U single point with electric field gradients, 2 runs (13 atoms, spin-polarised): 5.5 min (630 k-points) and 7.4 min (1,320 k-points) on 16 vCPUs (Intel Xeon).", "r²SCAN+U single point (13 atoms, 630 k-points, spin-polarised): 2.1 min on 16 vCPUs (Intel Xeon).", "Together these used 4.0 vCPU-hours."]}}